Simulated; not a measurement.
{"step": "SiH3N(C(CH3)(NCH3))(CH3)* → SiH2N(C(CH3)(NCH3))(CH3)* + H*", "face": "NiSi(010)", "about": "Part of a network of reactions for the thermal atomic layer deposition of NiSi on itself. The slab was cut from the crystal at rev-vdW-DF2's lattice (a = 5.156, b = 3.364, c = 5.600 Å), and is 6.7 Å thick, with its lowest 40% of atoms held and Ni and Si outermost. In rev-vdW-DF2 its surface energy is 16% above that of the lowest face that was tried, (111), at chemical potentials midway between those of the film's equilibria with its two neighbouring solids. In rev-vdW-DF2's tests of this slab with Cl, CO and an adatom, a finer k-mesh than the energies' moved an energy of adsorption by up to 0.01 eV (0.9%), a wider cell (where the site was the same) by 0.05 eV (3.9%), and more held layers by 0.03 eV (2.3%), where the percentages are of those energies' mean size. Large adsorbates in the wide cell also shift the top atoms sideways, by up to 0.5 Å, which those tests don't cover. ", "method": "Plane-wave PAW DFT in our DFT code. rev-vdW-DF2 made the structures and vibrations, from starts that learned potentials proposed, and r²SCAN+rVV10, optB88-vdW and RPBE are single points on those structures. optB88-vdW is close kin to rev-vdW-DF2, so their agreement shows little, and RPBE has no dispersion, so it binds large fragments too weakly. A star marks what is adsorbed. Each fragment is alone in its cell on a clean face, where a film that grows is crowded and rough. Energies are electronic, with no zero-point energy unless they say so. The slab is Ni40Si40, with its lowest 32 atoms held, in a cell of 1.16 nm² by 25 Å, with a dipole correction. Its k-mesh is 2×2 shifted for structures and 3×3 shifted for energies, which are extrapolated from a Gaussian smearing of 0.2 eV. Each energy had a search for lower electronic states. rev-vdW-DF2's also tested for a magnet, and the other methods have spin only where it found one. Wavenumbers are with the slab held still, so by the reduced mass the stretch of a bond to one of its atoms is too low, by up to about half where that atom is much the lighter. Reactants and products are each at their lowest found, and apart, from runs that aren't among those timed here. For a metal complex that any cycle doses, a whole silane, H2, O2, O3 and N2O, that is only among the forms in which it lands from the gas. Free molecules and solids were relaxed in rev-vdW-DF2 too, in cells and meshes of their own, and each method has one cutoff for them and the slab. Atoms count as bonded within 1.22 times the sum of their covalent radii plus 0.1 Å, and hollows of different stacking aren't told apart.", "search": "The learned potential PET-MAD began 18 scans and 40 guesses with the bonds half made, and refined the lowest, which it also tried at 24 other places. Another learned potential climbed from 32 copies of the lowest tops. DFT tried 3 of the lowest paths, and a lower one may exist. Moves between sites and conformers are taken to be faster than the step. One calculator jumped between all these structures, which is the likely cause of any warning on its trajectory's energy.", "known_errors": ["Against 15 barriers of small molecules on Ru, Rh, Ir and NiAl, derived from measurements (three are those of functionals that match molecular beams, one of them RPBE), the mean absolute error was 0.41 eV (46% of the mean size) in rev-vdW-DF2, 0.50 (55%) in r²SCAN+rVV10, 0.35 (39%) in optB88-vdW and 0.16 (18%) in RPBE. On average rev-vdW-DF2 put the 7 from the gas 0.56 eV (77%) too low, the 5 splittings on the surface 0.29 eV (31%) too low and the 3 recombinations 0.28 eV (22%) too high. In rev-vdW-DF2, 29 differences between them of over 0.2 eV (0.87 on average) were 58% off, and 86% had the right sign. So rev-vdW-DF2 missed our pass mark (0.2 eV and 25%, with differences under 50% off and 85% right in sign). RPBE met it. Trends between faces are barely tested. No measured case had a halogen, a precursor or a large ligand, or was on Mo or a silicide.", "A random 162 steps were searched again on PET-MAD alone, about three times as hard and from another seed. In rev-vdW-DF2 its top was over 0.1 eV lower (about 14% of a typical barrier) in 24, and that much higher in 11. Only 10 of the lower ones were converged saddles that lead to the products, and those were at most 0.5 eV lower.", "As a test of the program alone, VASP made r²SCAN+rVV10 single points on the same structures for 1099 steps of smaller fragments without spin. Its barriers differed from our DFT code's by a mean 0.004 eV (0.6% of their mean size), and by at most 0.03."], "outcome": "The top is a saddle that was converged on DFT's forces, with a negative curvature along its mode. DFT relaxations from its two sides gave the structures before and after it. Those could stop at 0.05 eV/Å, so either may be a shelf and no true minimum.", "top_above_the_reactants_eV": {"rev-vdW-DF2": 0.06, "r²SCAN+rVV10": 0.05, "optB88-vdW": 0.01, "RPBE": 0.47, "range": "0.46 eV, 312% of their mean size (0.05 eV without RPBE)"}, "top_above_the_free_molecule_eV": {"rev-vdW-DF2": -2.05, "r²SCAN+rVV10": -2.45, "optB88-vdW": -1.96, "RPBE": -0.04, "range": "2.41 eV, 148% of their mean size (0.49 eV without RPBE)", "signs": "agree"}, "reaction_energy_eV": {"rev-vdW-DF2": -0.87, "r²SCAN+rVV10": -1.09, "optB88-vdW": -0.92, "RPBE": -0.52, "range": "0.57 eV, 67% of their mean size (0.22 eV without RPBE)", "signs": "agree"}, "rates": {"about": "By transition-state theory, at kT/h over the highest in free energy of the top and the two sides, with no tunnelling, diffusion or count of equivalent paths. Where two fragments meet, a constant is per site, and is to be multiplied by both coverages. The adsorbate's atoms vibrate harmonically on a rigid slab, with imaginary modes and those under 50 cm⁻¹ raised to that, which understates the entropy of what is loosely bound.", "°C": [200, 300, 400], "forward": {"rev-vdW-DF2_zero_point_change_to_the_top_eV": -0.06, "rev-vdW-DF2_prefactor_over_the_top_at_300_°C_per_s": "1.4e+12", "log10_rate_constant_per_s": {"rev-vdW-DF2": [12.2, 12.2, 12.3], "r²SCAN+rVV10": [12.3, 12.3, 12.3], "optB88-vdW": [12.6, 12.6, 12.6], "RPBE": [7.8, 8.6, 9.2], "range": [4.8, 4.0, 3.4], "range_without_RPBE": [0.4, 0.4, 0.3]}}, "backward": {"rev-vdW-DF2_zero_point_change_to_the_top_eV": -0.04, "rev-vdW-DF2_prefactor_over_the_top_at_300_°C_per_s": "1.2e+13", "log10_rate_constant_per_s": {"rev-vdW-DF2": [3.5, 5.2, 6.4], "r²SCAN+rVV10": [1.3, 3.4, 4.9], "optB88-vdW": [3.5, 5.3, 6.5], "RPBE": [2.9, 4.8, 6.1], "range": [2.2, 1.9, 1.6], "range_without_RPBE": [2.2, 1.9, 1.6]}}, "from_the_gas": {"about": "Of an ideal gas that is trapped at every collision, and then either leaves or takes this step, on 15 sites a nm².", "collisions_per_site_and_s_at_10_Pa": [7500.0, 6800.0, 6300.0], "log10_chance_per_collision": {"rev-vdW-DF2": [0.0, 0.0, 0.0], "r²SCAN+rVV10": [0.0, 0.0, 0.0], "optB88-vdW": [0.0, 0.0, 0.0], "RPBE": [-7.7, -7.8, -7.8], "range": [7.7, 7.8, 7.8], "range_without_RPBE": [0.0, 0.0, 0.0]}}}, "in_rev-vdW-DF2": {"apart": {"SiH3N(C(CH3)(NCH3))(CH3)*": "N to 1 Si; Si to 2 Ni; H to 1 Ni (×2)", "SiH2N(C(CH3)(NCH3))(CH3)*": "N to 1 Si; C to 1 Si; N to 1 Ni; Si to 1 Ni and 1 Si; H to 1 Ni", "H*": "H to 1 Si"}, "along_the_path": {"before": {"eV_against_the_top_on_the_structures_mesh": -0.01, "parting_Si16–H19_Å": 1.87, "bonded": "N to 1 Si (×2); C to 1 Ni and 1 Si; Si to 1 Ni; H to 1 Ni"}, "top": {"eV_against_the_top_on_the_structures_mesh": 0.0, "parting_Si16–H19_Å": 2.09, "bonded": "N to 1 Si (×2); C to 1 Ni and 1 Si; Si to 1 Ni; H to 1 Ni"}, "after": {"eV_against_the_top_on_the_structures_mesh": -0.19, "parting_Si16–H19_Å": 2.83, "bonded": "N to 1 Si (×2); C to 1 Ni and 1 Si; Si to 1 Ni; H to 2 Ni"}}, "at_the_top": {"bonds_to_the_slab_Å": {"N5–Si(s)": [1.76], "C6–Ni(s)": [2.14], "C6–Si(s)": [2.37], "N11–Si(s)": [1.87], "Si16–Ni(s)": [2.25], "H19–Ni(s)": [1.51]}, "own_bonds_Å": {"C1–N5": 1.47, "N5–C6": 1.42, "C6–C7": 1.52, "C6–N11": 1.62, "N11–C12": 1.49, "N11–Si16": 1.92, "Si16–H17": 1.5, "Si16–H18": 1.49}, "bader_charge_e": -1.23, "bader_charges_e": {"C1": 0.32, "N5": -1.42, "C6": 0.35, "C7": 0.03, "N11": -1.5, "C12": 0.27, "Si16": 2.07}, "work_function_eV": {"clean": 5.01, "with_it": 4.16}, "d_band_centre_of_the_bonded_atoms_when_clean_eV": -1.77, "largest_move_of_a_slab_atom_Å": 0.25, "wavenumbers_cm-1": "264i 86 119 138 154 203 207 252 260 274 297 314 327 346 369 377 402 408 468 490 529 608 662 741 857 865 928 964 998 1027 1059 1079 1107 1120 1149 1211 1348 1386 1397 1408 1416 1420 1434 1443 1449 1796 2104 2135 2892 2902 2919 2946 2974 2996 3007 3022 3047", "structure_Å": "C1 0.00 0.00 2.65; H2 -0.69 0.83 2.88; H3 0.16 -0.60 3.56; H4 0.97 0.45 2.37; N5 -0.47 -0.81 1.53; C6 -1.62 -1.64 1.69; C7 -2.46 -1.31 2.91; H8 -1.92 -1.47 3.86; H9 -3.39 -1.89 2.93; H10 -2.74 -0.25 2.85; N11 -1.11 -3.18 1.74; C12 -1.95 -4.07 2.58; H13 -1.78 -3.86 3.65; H14 -1.69 -5.12 2.38; H15 -3.02 -3.94 2.33; Si16 0.74 -3.57 2.04; H17 0.55 -4.66 3.05; H18 1.26 -2.42 2.84; H19 2.46 -4.62 1.45; Si(s) 0.39 -0.62 0.01; Si(s) -1.67 -3.26 -0.04; Ni(s) -3.01 -1.50 0.07; Ni(s) 1.85 -4.13 0.16"}}, "doubts": ["Some of these results are doubtful; see the notes after them."], "notes_on_the_results": {"doubts": ["On PET-MAD the molecule broke as it landed in 61 of 112 tries, so it probably also has a faster way to split than this one."]}, "run_times": ["a search for a fragment's poses with the learned potential PET-MAD (99 atoms): 2,151 s on 16 vCPUs (AMD EPYC).", "a search for a step's saddles with the learned potential PET-MAD (99 atoms): 1,047 s on 16 vCPUs (AMD EPYC).", "rev-vdW-DF2 search for a saddle and its ends in our DFT code, with the learned potential PET-MAD choosing the steps (99 atoms): 1,687 s on 16 vCPUs (Intel Xeon).", "rev-vdW-DF2 relaxation of a slab in our DFT code (80 atoms): 40 s on 16 vCPUs (Intel Xeon).", "rev-vdW-DF2 single point on a slab in our DFT code, with a search for lower electronic states, 3 runs (80 to 99 atoms): 38 to 585 s each on 16 vCPUs (Intel Xeon).", "r²SCAN+rVV10 single point on a slab in our DFT code, with a search for lower electronic states, 2 runs (80 to 99 atoms): 477 to 511 s each on 16 vCPUs (Intel Xeon).", "optB88-vdW single point on a slab in our DFT code, with a search for lower electronic states, 2 runs (80 to 99 atoms): 35 to 56 s each on 16 vCPUs (AMD EPYC).", "RPBE single point on a slab in our DFT code, with a search for lower electronic states, 2 runs (80 to 99 atoms): 28 to 98 s each on 16 vCPUs (AMD EPYC, Intel Xeon).", "searches for saddles and their ends with a learned potential, and not DFT (99 atoms): 20 s on one shared H100.", "rev-vdW-DF2 force constants of an adsorbate by finite differences in our DFT code, 4 runs (99 atoms): 392 to 850 s each on 16 vCPUs (AMD EPYC, Intel Xeon)."]}